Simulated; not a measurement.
{"formula": "La4Pt7", "space_group": "C222", "property": "relaxed structure and formation energy", "method": {"name": "r²SCAN", "program": "our DFT code", "known_error": "On alloys and other crystals with few anions or none in our tests, it missed measured formation enthalpies by 0.05 eV per atom and volumes by 1.5% on average. Its competing phases and elements may have used any of our builds. Put on one zero, their energies agreed within 0.13 meV per atom in nine of ten, but about one magnetic run in fifty ended in another state."}, "notes": ["A learned potential took the relaxation's first steps, and DFT finished it. No distortion of lower symmetry was looked for, except any that an order of spins or orbitals brings, so the crystal may be unstable against one.", "The values with spin–orbit coupling rest on a further run, with no atom moved. All the others leave it out. In our tests on six compounds, our DFT code and VASP differed by 0.01 eV per atom on average in the coupling's effect on the formation energy.", "The hull is built from a list of measured and predicted phases of these elements, in the same method. Most of those were relaxed by a learned potential and then loosely by DFT, which in a few left the potential's cell as it was.", "In our tests the cohesive energies of 22 transition metals missed by 0.4 eV per atom on average, and a compound carries its elements' errors in proportion.", "The states at the Fermi level are averaged over about 0.1 eV.", "A label such as La1 counts that element's sites, in the structure's order.", "The formation energy is relative to double hcp La and fcc Pt.", "Our list of phases has no other structure of this formula, so none was compared."], "values": {"formation_energy_eV_per_atom": -1.185, "energy_above_hull_meV_per_atom": 2, "cohesive_energy_eV_per_atom": 6.23, "band_gap_eV": 0.0, "states_at_fermi_level_per_eV_per_atom": 0.53, "unenhanced_sommerfeld_coefficient_mJ_per_K2_per_mol_of_atoms": 1.25, "density_g_per_cm3": 12.88, "volume_Å3_per_atom": 22.51, "magnetic_order": "none", "formation_energy_with_spin_orbit_eV_per_atom": -1.136, "band_gap_with_spin_orbit_eV": 0.0, "states_at_fermi_level_with_spin_orbit_per_eV_per_atom": 0.54, "dimensions_of_bonding": 3, "is_polar": false, "nearest_neighbours_Å": {"Pt–Pt": 2.74, "La–Pt": 2.9}, "neighbours": {"La1": "10 Pt (2 at 2.90, 4 at 3.13 and 4 at 3.24 Å)", "La2": "10 Pt (2 at 2.92, 4 at 3.15 and 4 at 3.22 Å)", "La3": "10 Pt (6 at 2.91 to 3.03 and 4 at 3.46 to 3.61 Å) and 2 La at 3.87 Å", "Pt1": "4 Pt at 2.74 Å and 4 La (2 at 2.90 and 2 at 2.92 Å)", "Pt2": "3 Pt (2 at 2.78 and 1 at 2.80 Å) and 6 La (2 at 2.97, 2 at 3.22 and 2 at 3.24 Å)", "Pt3": "4 Pt at 2.74 to 2.97 Å and 5 La at 2.91 to 3.46 Å"}, "lowest_mixture_of_other_formulas": [{"formula": "La7Pt16", "space_group": "I-42m", "share_of_atoms": 0.523, "formation_energy_eV_per_atom": -1.148, "structure_is_by_analogy": true}, {"formula": "La3Pt4", "space_group": "R-3", "share_of_atoms": 0.477, "formation_energy_eV_per_atom": -1.23, "structure_is_from": "the Materials Project"}], "energy_above_that_mixture_meV_per_atom": 2}, "structure": {"cell": {"a": 5.795, "b": 14.642, "c": 5.837}, "sites": [["La", "2a", 0, 0, 0], ["La", "2c", 0.5, 0, 0.5], ["La", "4k", 0.25, 0.25, 0.7196], ["Pt", "2b", 0, 0.5, 0], ["Pt", "4h", 0, 0.0957, 0.5], ["Pt", "8l", 0.1822, 0.3427, 0.1791]], "relaxed_in": "r²SCAN", "before_relaxation": {"source": "a guess, made by putting other elements into another crystal's structure, and relaxing or resizing it with learned potentials", "space_group": "C222", "cell": {"a": 5.823, "b": 14.558, "c": 5.81}, "sites": [["La", "2a", 0, 0, 0], ["La", "2c", 0.5, 0, 0.5], ["La", "4k", 0.25, 0.25, 0.7175], ["Pt", "2b", 0, 0.5, 0], ["Pt", "4h", 0, 0.0955, 0.5], ["Pt", "8l", 0.1844, 0.343, 0.1774]]}}, "notes_on_the_results": {"notes": ["The relaxed crystal is itself among the listed phases, one built by analogy with a form of La₄Ge₇.", "No lower state came from starting with parallel spins."]}, "run_times": {"relaxation_and_ground_state": ["The learned potential PET-MAD, first guess at the structure, which DFT may not use (11 atoms): 14 s on 4 vCPUs (AMD EPYC).", "Our DFT code, r²SCAN single point, 4 runs (11 atoms): from 19 s (144 k-points, light settings) to 33 s (144 k-points, spin-polarised, light settings) on 4 vCPUs (AMD EPYC), summing to 1.9 min.", "Our DFT code, r²SCAN single point (11 atoms, 420 k-points): 16 s on 16 vCPUs (AMD EPYC).", "Our DFT code, r²SCAN relaxation (11 atoms, 160 k-points, 6 steps): 15 s on 16 vCPUs (AMD EPYC).", "Our DFT code, r²SCAN single point with band energies (11 atoms, 200 k-points, bands at 168 k-points): 18 s on 16 vCPUs (AMD EPYC).", "Our DFT code, r²SCAN single point with density of states (11 atoms, 72 k-points, 576-point k-mesh for the density of states): 16 s on 16 vCPUs (AMD EPYC).", "Our DFT code, r²SCAN+SOC single point with density of states (11 atoms, 72 k-points, 576-point k-mesh for the density of states): 63 s on 16 vCPUs (AMD EPYC).", "Together these used 42 vCPU-minutes."]}}